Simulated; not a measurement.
{"series": "Ti(N(CH3)2)2* → Ti(CH3NCH2)(N(CH3)2)* + H*, on the clean faces of conductors", "what_changes": "the face", "about": "These values are gathered from the members' own records, and the series may have further members that aren't given here. A pair of members is compared in the methods that have both. The methods disagree on it if two put it in opposite orders, each by more than any stated margin, and it's otherwise too close to tell if one is within that margin. Signs are counted likewise. A percentage is null where the mean size is within the margin. Agreement between methods doesn't show that they're right.", "quantities": [{"quantity": "the reaction's energy, in eV", "methods_and_checks": ["Plane-wave PAW DFT. rev-vdW-DF2 made the structures and vibrations, from starts that learned potentials proposed, and r²SCAN+rVV10, optB88-vdW and RPBE are single points on those structures. optB88-vdW is close kin to rev-vdW-DF2, so their agreement shows little, and RPBE has no dispersion, so it binds large fragments too weakly. A star marks what is adsorbed. Each fragment is alone in its cell on a clean face, where a film that grows is crowded and rough. Energies are electronic, with no zero-point energy unless they say so. Against 9 binding energies of H, O and small molecules on Ru, Rh and Ir, derived from measurements, the mean absolute error was 0.33 eV (29% of the mean size) in rev-vdW-DF2, 0.49 (43%) in r²SCAN+rVV10, 0.33 (29%) in optB88-vdW and 0.29 (25%) in RPBE. In rev-vdW-DF2, all of them were too strong. RPBE's error is mostly that of NH₃ and two alkanes, which it binds too weakly or not at all. In rev-vdW-DF2, 7 differences between them of over 0.2 eV (0.61 on average) were 25% off, and 100% had the right sign. So rev-vdW-DF2 missed our pass mark (0.2 eV and 25%, with differences under 50% off and 85% right in sign). Trends between faces are barely tested. No measured case had a halogen, a precursor or a large ligand, or was on Mo or a compound. In all 26 whole reactions that were checked against tabulated enthalpies (of metal halides, carbonyls and RuO₄), all four methods put the way from the gaseous precursor to the film too far uphill, by a mean 1.6 to 1.9 eV a molecule (47% to 57% of the mean size). Their spread doesn't show this error, and how it's shared among the steps is unknown."], "members": [{"member": "Al₃Ti(110)", "note": "Ti(N(CH3)2)2* has a moment in r²SCAN+rVV10 that differs from rev-vdW-DF2's by over 2 μB, so that energy may include the slab's own magnetism. Ti(CH3NCH2)(N(CH3)2)* has a moment in r²SCAN+rVV10 that differs from rev-vdW-DF2's by over 2 μB, so that energy may include the slab's own magnetism. Ti(CH3NCH2)(N(CH3)2)* had the program's warning on its electronic state: unconfirmed state.", "rev-vdW-DF2": 0.18, "r²SCAN+rVV10": 0.2, "optB88-vdW": 0.22, "RPBE": 0.37}, {"member": "C49-TiSi₂(021)", "rev-vdW-DF2": -0.03, "r²SCAN+rVV10": -0.1, "optB88-vdW": 0.02, "RPBE": 0.08}, {"member": "C54-TiSi₂(111)", "rev-vdW-DF2": 0.29, "r²SCAN+rVV10": 0.31, "optB88-vdW": 0.38, "RPBE": 0.56}, {"member": "C54-TiSi₂(131)", "rev-vdW-DF2": 0.17, "r²SCAN+rVV10": 0.2, "optB88-vdW": 0.17, "RPBE": 0.21}, {"member": "TiN(100)", "rev-vdW-DF2": 0.64, "r²SCAN+rVV10": 0.44, "optB88-vdW": 0.61, "RPBE": 0.58}, {"member": "TiSi(210)", "rev-vdW-DF2": 0.11, "r²SCAN+rVV10": 0.1, "optB88-vdW": 0.11, "RPBE": 0.21}, {"member": "Ti₅Si₃(0001)", "note": "Ti(N(CH3)2)2* has no spin in r²SCAN+rVV10, which would make the slab a stronger magnet. Its energy includes rev-vdW-DF2's change with spin less the clean slab's, of -0.04 eV. Ti(N(CH3)2)2* had the program's warning on its electronic state: unconfirmed state. Ti(CH3NCH2)(N(CH3)2)* has no spin in r²SCAN+rVV10, which would make the slab a stronger magnet. Its energy includes rev-vdW-DF2's change with spin less the clean slab's, of -0.04 eV. Ti(CH3NCH2)(N(CH3)2)* had the program's warning on its electronic state: unconfirmed state. H* has no spin in r²SCAN+rVV10, which would make the slab a stronger magnet. Its energy includes rev-vdW-DF2's change with spin less the clean slab's, of -0.03 eV. H* had the program's warning on its electronic state: changed order, unconfirmed state.", "rev-vdW-DF2": -1.7, "r²SCAN+rVV10": -1.79, "optB88-vdW": -1.67, "RPBE": -1.53}, {"member": "γ-TiAl(110)", "note": "Ti(N(CH3)2)2* has a moment, but r²SCAN+rVV10 would make the whole slab a magnet. So that method ran without spin, and its energy includes rev-vdW-DF2's change with spin, of -0.01 eV. Ti(N(CH3)2)2* has a moment in RPBE that differs from rev-vdW-DF2's by over 2 μB, so that energy may include the slab's own magnetism.", "rev-vdW-DF2": -0.28, "r²SCAN+rVV10": -0.32, "optB88-vdW": -0.26, "RPBE": -0.14}], "agreement": {"margin": 0.05, "all methods but RPBE": {"on_each_member's_sign": {"agree": 7, "disagree": 0, "too_close_to_tell": 1}, "on_each_pair's_order": {"agree": 27, "disagree": 0, "too_close_to_tell": 1}}, "all methods": {"on_each_member's_sign": {"agree": 7, "disagree": 1}, "on_each_pair's_order": {"agree": 25, "disagree": 0, "too_close_to_tell": 3}}, "r²SCAN+rVV10 against rev-vdW-DF2": {"on_each_member's_sign": {"agree": 7, "disagree": 0, "too_close_to_tell": 1}, "on_each_pair's_order": {"agree": 27, "disagree": 0, "too_close_to_tell": 1}, "mean_difference": -0.0425, "mean_absolute_difference_as_percent_of_the_mean_size": 14.1, "mean_absolute_difference_in_changes_between_members_as_percent_of_their_mean_size": 12.3}, "optB88-vdW against rev-vdW-DF2": {"on_each_member's_sign": {"agree": 7, "disagree": 0, "too_close_to_tell": 1}, "on_each_pair's_order": {"agree": 27, "disagree": 0, "too_close_to_tell": 1}, "mean_difference": 0.025, "mean_absolute_difference_as_percent_of_the_mean_size": 7.6, "mean_absolute_difference_in_changes_between_members_as_percent_of_their_mean_size": 6.1}, "RPBE against rev-vdW-DF2": {"on_each_member's_sign": {"agree": 7, "disagree": 0, "too_close_to_tell": 1}, "on_each_pair's_order": {"agree": 25, "disagree": 0, "too_close_to_tell": 3}, "mean_difference": 0.12, "mean_absolute_difference_as_percent_of_the_mean_size": 31.8, "mean_absolute_difference_in_changes_between_members_as_percent_of_their_mean_size": 16.6}}}, {"quantity": "the barrier, as the rise from the reactants to the highest of them, the top and the products, in eV", "methods_and_checks": ["Plane-wave PAW DFT. rev-vdW-DF2 made the structures and vibrations, from starts that learned potentials proposed, and r²SCAN+rVV10, optB88-vdW and RPBE are single points on those structures. optB88-vdW is close kin to rev-vdW-DF2, so their agreement shows little, and RPBE has no dispersion, so it binds large fragments too weakly. A star marks what is adsorbed. Each fragment is alone in its cell on a clean face, where a film that grows is crowded and rough. Energies are electronic, with no zero-point energy unless they say so. Against 15 barriers of small molecules on Ru, Rh, Ir and NiAl, derived from measurements (three are those of functionals that match molecular beams, one of them RPBE), the mean absolute error was 0.41 eV (46% of the mean size) in rev-vdW-DF2, 0.50 (55%) in r²SCAN+rVV10, 0.35 (39%) in optB88-vdW and 0.16 (18%) in RPBE. On average rev-vdW-DF2 put the 7 from the gas 0.56 eV (77%) too low, the 5 splittings on the surface 0.29 eV (31%) too low and the 3 recombinations 0.28 eV (22%) too high. In rev-vdW-DF2, 29 differences between them of over 0.2 eV (0.87 on average) were 58% off, and 86% had the right sign. So rev-vdW-DF2 missed our pass mark (0.2 eV and 25%, with differences under 50% off and 85% right in sign). RPBE met it. Trends between faces are barely tested. No measured case had a halogen, a precursor or a large ligand, or was on Mo or a silicide. In all 26 whole reactions that were checked against tabulated enthalpies (of metal halides, carbonyls and RuO₄), all four methods put the way from the gaseous precursor to the film too far uphill, by a mean 1.6 to 1.9 eV a molecule (47% to 57% of the mean size). Their spread doesn't show this error, and how it's shared among the steps is unknown."], "members": [{"member": "Al₃Ti(110)", "note": "Ti(N(CH3)2)2* has a moment in r²SCAN+rVV10 that differs from rev-vdW-DF2's by over 2 μB, so that energy may include the slab's own magnetism. Ti(CH3NCH2)(N(CH3)2)* has a moment in r²SCAN+rVV10 that differs from rev-vdW-DF2's by over 2 μB, so that energy may include the slab's own magnetism. Ti(CH3NCH2)(N(CH3)2)* had the program's warning on its electronic state: unconfirmed state. ", "rev-vdW-DF2": 0.44, "r²SCAN+rVV10": 0.62, "optB88-vdW": 0.5, "RPBE": 0.56}, {"member": "C49-TiSi₂(021)", "rev-vdW-DF2": 0.84, "r²SCAN+rVV10": 0.88, "optB88-vdW": 0.94, "RPBE": 1.09}, {"member": "C54-TiSi₂(111)", "rev-vdW-DF2": 0.92, "r²SCAN+rVV10": 0.96, "optB88-vdW": 0.96, "RPBE": 1.05}, {"member": "C54-TiSi₂(131)", "rev-vdW-DF2": 0.48, "r²SCAN+rVV10": 0.53, "optB88-vdW": 0.55, "RPBE": 0.66}, {"member": "TiN(100)", "rev-vdW-DF2": 0.64, "r²SCAN+rVV10": 0.44, "optB88-vdW": 0.61, "RPBE": 0.58}, {"member": "TiSi(210)", "rev-vdW-DF2": 0.67, "r²SCAN+rVV10": 0.73, "optB88-vdW": 0.69, "RPBE": 0.76}, {"member": "Ti₅Si₃(0001)", "note": "Ti(N(CH3)2)2* has no spin in r²SCAN+rVV10, which would make the slab a stronger magnet. Its energy includes rev-vdW-DF2's change with spin less the clean slab's, of -0.04 eV. Ti(N(CH3)2)2* had the program's warning on its electronic state: unconfirmed state. Ti(CH3NCH2)(N(CH3)2)* has no spin in r²SCAN+rVV10, which would make the slab a stronger magnet. Its energy includes rev-vdW-DF2's change with spin less the clean slab's, of -0.04 eV. Ti(CH3NCH2)(N(CH3)2)* had the program's warning on its electronic state: unconfirmed state. H* has no spin in r²SCAN+rVV10, which would make the slab a stronger magnet. Its energy includes rev-vdW-DF2's change with spin less the clean slab's, of -0.03 eV. H* had the program's warning on its electronic state: changed order, unconfirmed state. The top has no spin in r²SCAN+rVV10, which would make the slab a stronger magnet. Its energy includes rev-vdW-DF2's change with spin less the clean slab's, of -0.05 eV. The top had the program's warning on its electronic state: unconfirmed state.", "rev-vdW-DF2": 0.02, "r²SCAN+rVV10": 0.04, "optB88-vdW": 0.04, "RPBE": 0.07}, {"member": "γ-TiAl(110)", "note": "Ti(N(CH3)2)2* has a moment, but r²SCAN+rVV10 would make the whole slab a magnet. So that method ran without spin, and its energy includes rev-vdW-DF2's change with spin, of -0.01 eV. Ti(N(CH3)2)2* has a moment in RPBE that differs from rev-vdW-DF2's by over 2 μB, so that energy may include the slab's own magnetism. ", "rev-vdW-DF2": 0.52, "r²SCAN+rVV10": 0.56, "optB88-vdW": 0.55, "RPBE": 0.59}], "agreement": {"margin": 0.05, "all methods but RPBE": {"on_each_member's_sign": {"agree": 7, "disagree": 0, "too_close_to_tell": 1}, "on_each_pair's_order": {"agree": 20, "disagree": 4, "too_close_to_tell": 4}}, "all methods": {"on_each_member's_sign": {"agree": 7, "disagree": 0, "too_close_to_tell": 1}, "on_each_pair's_order": {"agree": 20, "disagree": 5, "too_close_to_tell": 3}}, "r²SCAN+rVV10 against rev-vdW-DF2": {"on_each_member's_sign": {"agree": 7, "disagree": 0, "too_close_to_tell": 1}, "on_each_pair's_order": {"agree": 21, "disagree": 4, "too_close_to_tell": 3}, "mean_difference": 0.0287, "mean_absolute_difference_as_percent_of_the_mean_size": 13.9, "mean_absolute_difference_in_changes_between_members_as_percent_of_their_mean_size": 32.1}, "optB88-vdW against rev-vdW-DF2": {"on_each_member's_sign": {"agree": 7, "disagree": 0, "too_close_to_tell": 1}, "on_each_pair's_order": {"agree": 23, "disagree": 0, "too_close_to_tell": 5}, "mean_difference": 0.0387, "mean_absolute_difference_as_percent_of_the_mean_size": 8.2, "mean_absolute_difference_in_changes_between_members_as_percent_of_their_mean_size": 14.3}, "RPBE against rev-vdW-DF2": {"on_each_member's_sign": {"agree": 7, "disagree": 0, "too_close_to_tell": 1}, "on_each_pair's_order": {"agree": 20, "disagree": 1, "too_close_to_tell": 7}, "mean_difference": 0.104, "mean_absolute_difference_as_percent_of_the_mean_size": 21.0, "mean_absolute_difference_in_changes_between_members_as_percent_of_their_mean_size": 33.7}}}]}